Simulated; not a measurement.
{"property": "binding of a point defect to a dislocation", "host": "AlAs", "host_structure": "zinc-blende", "dislocation": "perfect 60° dislocation", "burgers_vector": "1/2⟨110⟩, 4.02 Å long", "line": "⟨110⟩", "glide_plane": "{111}", "core": "Al core", "form": "glide set, with a 5/7 ring and a single period (rings as seen along the line)", "defect": "interstitial Zn", "series": ["Interstitials at the perfect 60° dislocation (Al core) in AlAs, by defect", "Interstitial Zn at the dislocations of AlAs, by dislocation"], "definition": "The defect's energy in the perfect crystal less that at its best place found at the core, each over the same cell without it, so that a positive value means attraction. The defect is defined by the atoms added and removed, and may take any shape. The main value has the Fermi level at the middle of each method's own gap, and on each side the charge that HSE06 makes stable there, among those found. The cores' own bands keep their filling.", "cell": "A periodic cell of 576 atoms, 16.1 Å long along the line, has two straight dislocations of opposite sign. Each lies 20 Å from the nearest other, and the cell was strained to cancel its mean stress, except along the line. They were begun undissociated, and the cell is too small for widely split partials. The two cores are chemically unlike, and can carry opposite charges, which shifts each one's electrostatic potential. One dislocation takes the defect.", "method": "Plane-wave PAW DFT in our DFT code, at 0 K, with no vibrations or spin–orbit coupling. Every run has a cutoff of 330 eV (the middle of its fade, and below the program's default for many elements), with our DFT code's larger frozen core for As, and Gaussian smearing of 0.01 eV. r²SCAN relaxed the structures, at its own lattice. The values in HSE06 and a dielectric-dependent r²SCAN hybrid (12.1% exact exchange, which is 1/ε∞ in r²SCAN) are single points on those. Each supercell's energy follows our DFT code's search for lower electronic states, magnetic ones included. The reference is a perfect supercell of 576 atoms with the same length along the line. Forces are under 0.02 eV/Å, at the k-point (¼, ¼, ¼). Charged cells have Kumagai and Oba's correction, with r²SCAN's static permittivity (a mean of 10.3), and the two cells are aligned by the potential at the atoms farthest from the cores. A charge counts only where our own test finds its carriers bound to the defect, and not spread through the cell or along a core. A carrier that only a hybrid's own relaxation would trap is missed.", "search": "At the core the learned potential PET-MAD made 96 relaxations, from unlike hollows and other places and from random leaps. At each charge of the main search another learned potential relaxed 76 starts. In 208 more in all, the interstitial had changed places with a near atom. DFT relaxed 36 structures: the lowest of those, and at other charges its own lowest and some with a bond opened. The perfect crystal was searched likewise, with 16 in DFT.", "known_errors": "This kind of calculation missed its small check against measurements. In Si, r²SCAN binds neutral O 44% and neutral B 90% more strongly than measured, and neutral Au 53% more weakly, though measurements average over sites. A weaker check of sites, mostly against images of nitride alloys, passed with 9 of 10: in eight cases in GaN, AlN and diamond (four from one experiment) r²SCAN puts the solute on the observed side of the core, as its size alone would, and in GaN it picks the dislocation that gathers more Al, but not the one that gathers more Mg. Binding energies in other hosts, and the charge levels, are unchecked. In 15 repeats, a cell with 1.8 times the atoms changed r²SCAN's binding by 0.025 eV (3%) on average, and by up to 0.08 eV (20%) for a charged dopant in GaAs. In 5, a longer line changed it by 0.016 eV (1%) on average. In 29 random cases, two searches from different seeds, one twice as wide and neither with exchanges of atoms, gave main values within 0.05 eV in 25. For a vacancy and an interstitial in SiC they differed by 0.6 and 0.7 eV (19 and 66%). In 6 cases the energy at some charge differed by over 0.1 eV, so the other charges and the levels are less sure. On 67 bindings in 14 semiconductors, r²SCAN in VASP differed by 0.024 eV (2%) on average, and at most by 0.18 eV (43%), for Cu in InP. That leaves out five in which VASP ended in another spin state, and those in which it gave no value. In 58 tests of r²SCAN, PBEsol and RPBE on small cells, these settings gave forces within 0.5% of those at 600 eV with the default cores.", "doubts": ["Some of these results are doubtful; see the notes after them."], "charge": {"at_the_core": 0, "in_the_perfect_crystal": 2}, "binding_energy_eV": {"r²SCAN": 1.67, "HSE06": 1.38, "dielectric-dependent r²SCAN hybrid": 1.5}, "second_code": {"about": "r²SCAN single points on the same structures and k-points, in VASP at 520 eV with its own PAW files and from the same starting moments, with the charge +2 on both sides.", "binding_eV": {"VASP": 0.61, "our DFT code": 0.61}}, "by_charge": {"+2": {"r²SCAN at the core": "2 As + 3 Al at 2.56–2.77 Å, 0.0 μB", "r²SCAN in the perfect crystal": "4 As + 6 Al at 2.49–2.96 Å, 0.0 μB", "binding_eV": {"r²SCAN": 0.61, "HSE06": 0.57}}, "+1": {"r²SCAN at the core": "4 Al + 3 As at 2.56–3.15 Å, 1.0 μB", "r²SCAN in the perfect crystal": "4 Al + 6 As at 2.59–2.87 Å, 1.0 μB", "binding_eV": {"r²SCAN": 1.24, "HSE06": 1.2}}, "0": {"r²SCAN at the core": "4 Al + 1 As at 2.46–2.78 Å, 0.0 μB", "r²SCAN in the perfect crystal": "4 Al + 6 As at 2.54–2.90 Å, 0.0 μB", "binding_eV": {"r²SCAN": 1.97, "HSE06": 1.97}}, "−1": {"r²SCAN at the core": "3 Al + 1 As at 2.45–2.59 Å, 1.0 μB", "r²SCAN in the perfect crystal": "3 As + 2 Al at 2.38–2.92 Å, 1.0 μB, and metastable, as freeing carriers to a band gains 0.62 eV"}, "−2": {"r²SCAN at the core": "3 Al + 1 As at 2.44–2.53 Å, 0.0 μB, but not stable while the clean core is neutral, so the core itself may hold these carriers", "r²SCAN in the perfect crystal": "3 As + 4 Al at 2.45–2.74 Å, 0.0 μB, and metastable, as freeing carriers to a band gains 0.77 eV"}}, "charge_levels": {"about": "Transitions between the charges that count, in eV above the perfect crystal's valence edge, so with no shallow, hydrogen-like ones. HSE06 has only the charges that r²SCAN makes stable, or nearly so, in or near its gap, at the core or in the crystal. The core's are given only within the window in which the clean core stays neutral, as judged by the clean array's bands and by opening or forming a bond to trap two carriers, with like trials of one.", "r²SCAN": {"crystal's_gap": 1.81, "in_the_perfect_crystal": {"+2/0": 1.06}, "window": [0.4, 1.21], "at_the_core": {"0/−1": 1.05}, "binding_eV_with_the_Fermi_level_at_the_window's_ends": [0.66, 2.13]}, "HSE06": {"crystal's_gap": 2.09, "in_the_perfect_crystal": {"+2/0": 1.34}, "window": [0.43, 1.48], "at_the_core": {"+2/0": 0.64, "0/−1": 1.31}, "binding_eV_with_the_Fermi_level_at_the_window's_ends": [0.57, 2.13]}}, "by_place": {"about": "r²SCAN's binding at each unlike place that it relaxed, with the charge +2 there and in the perfect crystal. It leaves out 1 where the defect didn't hold that charge or the other dislocation changed, which may be lower.", "columns": ["x from the core's middle (Å)", "y", "the clean site's volume (% over the crystal's)", "nearest atoms", "binding (eV)"], "rows": [[-0.1, 0.9, 5.3, "2 As + 3 Al at 2.56–2.77 Å", 0.61], [-0.2, 1.2, 4.6, "2 Al + 3 As at 2.50–2.91 Å"], [-0.3, 0.9, 5.8, "4 Al + 3 As at 2.55–3.01 Å"]]}, "structures_in_r²SCAN": {"about": "Of the main states. Atoms are given in Å from the guest, with z along the line, and at the core y normal to {111}. The crystal's nearest neighbours are 2.46 Å apart. An interstitial's clean site is the six nearest atoms of the clean cell. A Löwdin charge depends on its basis, and suits only a comparison of the two places.", "clean_core": {"period_ang": 4.02, "in_8.03_ang_of_line": {"rings_of_3_4_5_or_7_atoms": {"5": 2, "7": 6}, "atoms_without_their_four_usual_neighbours": {"Al bonded to 1 Al and 2 As": 2, "Al bonded to 1 Al and 3 As": 2}}, "shortest_and_longest_bonds_ang": {"Al–As": [2.38, 2.64], "Al–Al": [2.53, 2.53]}, "least_and_greatest_bond_angle_deg": [92, 141]}, "at_the_core": {"ang_from_the_core's_middle": 0.8, "side": "level with its middle", "clean_site's_Voronoi_volume_percent_over_the_crystal's": 5.6, "electron's_potential_energy_at_the_clean_site_over_the_far_atoms'_eV": 0.07, "nearest_atoms": "4 Al + 1 As at 2.46–2.78 Å", "host_atoms_that_moved_over_0.3_bonds": 1, "Lowdin_charge_e": 1.12, "moment_added_to_the_cell_muB": 0.0, "atoms": ["Zn 0.00 0.00 0.00", "Al -1.08 0.74 2.09", "Al 1.77 0.49 -1.80", "Al -0.86 0.66 -2.38", "As 2.57 -0.64 0.23", "Al 1.52 0.40 2.29", "As -1.28 2.89 0.87", "As -2.98 -0.61 1.39", "Al 1.76 -3.04 0.01", "As -0.81 -3.62 -0.25", "As 2.06 2.86 -1.46", "Al 0.97 3.70 0.61", "As -2.86 -0.60 -2.68", "Al -2.22 -2.97 1.70", "Al -4.10 0.26 -0.69", "As 2.03 2.79 2.56", "Al -2.20 -3.00 -2.33"]}, "in_the_perfect_crystal": {"nearest_atoms": "4 As + 6 Al at 2.49–2.96 Å", "host_atoms_that_moved_over_0.3_bonds": 0, "Lowdin_charge_e": 1.39, "moment_added_to_the_cell_muB": 0.0, "charge_correction_eV": 0.28, "atoms": ["Zn 0.00 0.00 0.00", "As 2.34 0.83 0.00", "As -0.01 -2.49 0.00", "As -1.18 0.83 -2.03", "As -1.18 0.83 2.04", "Al 2.41 -1.70 0.01", "Al 1.20 1.71 -2.08", "Al -1.21 -1.70 -2.08", "Al 1.20 1.71 2.09", "Al -1.21 -1.70 2.09", "Al -2.42 1.71 0.01"]}}, "notes_on_the_results": {"doubts": ["Atoms over two bonds from the defect moved by up to 0.8 Å, so the core has shifted or been rebuilt, and the value holds for one defect in each 16 Å of line."]}, "run_times": ["r²SCAN relaxation of the host alone in the dipole's cell, with a search for lower electronic states, in our DFT code (576 atoms): 31 s on one H100.", "a search of a defect's sites and shapes, with the learned potential PET-MAD, 2 runs (576 atoms): 361 to 437 s each on 16 vCPUs (AMD EPYC).", "r²SCAN relaxation of the defect in the dipole's cell, with a search for lower electronic states, in our DFT code, 36 runs (577 atoms): 33 to 232 s each on one H100.", "relaxations with a learned potential, and not DFT, 16 runs (577 atoms): 6 to 28 s each on one shared H100.", "r²SCAN relaxation of the host after the guest has left, in the dipole's cell, with a search for lower electronic states, in our DFT code, 8 runs (576 atoms): 32 to 39 s each on one H100.", "HSE06 single point of the defect in the dipole's cell, with a search for lower electronic states, in our DFT code, 5 runs (577 atoms): 50 to 54 s each on one H100.", "HSE06 single point of the host alone in the dipole's cell, with a search for lower electronic states, in our DFT code (576 atoms): 49 s on one H100.", "r²SCAN relaxation of carriers that the clean core traps, in the dipole's cell, with a search for lower electronic states, in our DFT code, 6 runs (576 atoms): 59 to 169 s each on one H100.", "HSE06 single point of carriers that the clean core traps, in the dipole's cell, with a search for lower electronic states, in our DFT code, 3 runs (576 atoms): 52 to 53 s each on one H100.", "dielectric-dependent r²SCAN hybrid single point of the defect in the dipole's cell, with a search for lower electronic states, in our DFT code (577 atoms): 69 s on one H100.", "dielectric-dependent r²SCAN hybrid single point of the host alone in the dipole's cell, with a search for lower electronic states, in our DFT code (576 atoms): 70 s on one H100.", "r²SCAN relaxation of the host alone in the perfect supercell, with a search for lower electronic states, in our DFT code (576 atoms): 24 s on one H100.", "r²SCAN relaxation of the defect in the perfect supercell, with a search for lower electronic states, in our DFT code, 16 runs (577 atoms): 27 to 56 s each on one H100.", "HSE06 single point of the defect in the perfect supercell, with a search for lower electronic states, in our DFT code, 3 runs (577 atoms): 49 to 51 s each on one H100.", "HSE06 single point of the host alone in the perfect supercell, with a search for lower electronic states, in our DFT code (576 atoms): 50 s on one H100.", "dielectric-dependent r²SCAN hybrid single point of the defect in the perfect supercell, with a search for lower electronic states, in our DFT code (577 atoms): 69 s on one H100.", "dielectric-dependent r²SCAN hybrid single point of the host alone in the perfect supercell, with a search for lower electronic states, in our DFT code (576 atoms): 72 s on one H100."]}